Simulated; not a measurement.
{"property": "core-level binding energies and their shifts (XPS)", "surface": "fluorinated monoclinic HfO₂(-111), with 18.3 F per nm²", "species": "AlMe3 (trimethylaluminium), adsorbed whole. 1 of its C is bonded to 1 Hf of the surface; its Al is bonded to 1 F of the surface. Within the slab 3 Hf–F bonds opened and 2 Hf–F bonds formed.", "structure_from": "r²SCAN+rVV10 in our DFT code relaxed it, after a search with a learned potential. It's the lowest structure found in which the adsorbate stays whole, but the search also met a lower product of a reaction. In that functional it lies at -0.94 eV from the clean slab and the free adsorbate.", "series": ["Core levels after adsorption of the methylaluminium chlorides on fluorinated monoclinic HfO₂(-111), with 18.3 F per nm², changing the number of Cl", "Core levels after adsorption of compounds of Al on fluorinated monoclinic HfO₂(-111), with 18.3 F per nm², changing the ligands", "Core levels after adsorption of the compounds MMe3 on fluorinated monoclinic HfO₂(-111), with 18.3 F per nm², changing the central atom M", "Core levels after adsorption of AlMe3 on fluorinated crystalline oxides, changing the oxide", "Core levels after adsorption of AlMe3 on monoclinic HfO₂(-111), changing how the surface is ended"], "slab": "The slab was cut from the bulk crystal, with 3 trilayers, of which the lowest is held. Some of the top layer's O were each exchanged for two F, at places that were sought with the learned potential PET-MAD and ranked in r²SCAN+rVV10. That layer is an oxyfluoride, with about a quarter of the F below the surface. Its back has the same ending, which is held too. Here its cell has 48 F, 36 Hf, 48 O, Al, 3 C and 9 H in all, on 1.31 nm², which makes 0.76 of the added species per nm². The clean face is metastable, as a rearranged form of a slab of 132 atoms lies about 2.0 eV lower in r²SCAN+rVV10.", "definition": "A binding energy is the energy that takes one electron out of that atom's core shell, with the other electrons relaxed and the nuclei held, as in the main line of an X-ray photoelectron spectrum (XPS). It counts from the clean face's vacuum level, with the substrate's own lines held where they are on the clean face, as spectra are aligned in practice. A measured spectrum counts from the sample's Fermi level, and so lies several eV lower, so it's the distances between the lines here, the substrate's included, that compare with one. A shift is this line less the other, so that a positive one is a higher binding energy. Its initial-state part is the change in the depth of the shell's Kohn–Sham level without a hole, and its final-state part is the rest, which is negative where the hole is better screened. Satellites, multiplets and vibrations are left out.", "method": "Plane-wave PAW DFT in VASP 6.6.1, in r²SCAN, HSE06 and PBEsol, all on that one structure, with a cutoff of 450 eV, real-space projectors, Gaussian smearing of 0.05 eV, the Γ point, and the Coulomb kernel cut off across the vacuum. The PAW files are F, Hf_sv_GW, O, Al_GW, C and H. Each energy is the difference of two self-consistent total energies, with and without the hole (ΔSCF). The hole is spherical and has no spin, and the rest of the core is frozen. The runs have no spin. The electron leaves the slab. Our own classical correction turns the thin slab, with a hole in every cell, into a thick solid with one hole. It treats the hole as a charge in a layered dielectric (after Komsa and Pasquarello, Phys. Rev. Lett. 110, 095505, 2013), whose permittivity is the slab's own answer to a field in r²SCAN. With a hole the bands' fillings are held, with few or no empty bands, so VASP's warnings of too few bands and of their order are expected. The energy is minimised until a step gains under 3 meV, or for at most 16 steps (twice, if those still gain over 30), in PBEsol from the ground state's orbitals, and then in each other functional from the last one's. That aims at the state which grows out of the ground state, though where the hole pulls an empty level down, electrons can drift into it. Charges are Bader's, from critic2, and count the hole's own. They're only a rough guide to a shift, since a hole makes its atom's basin swell, and the border between two atoms of one element moves easily. So a species' gain of Bader electrons overstates what the hole draws from the slab, most of all where its atom is bonded to the surface. A bond here is a distance within about 0.4 Å of the sum of two covalent radii.", "scale": "The calculation gives only differences, so each functional is made to match one measured line of each element, which no shift depends on: Al 2p3/2 at 72.7 eV from the Fermi level in aluminium (as given by Preobrajenski et al., 2021), with HSE06 made to match r²SCAN on AlCl3 gas instead; C 1s at 290.84 eV in CH4 gas (as given by Wang and Chong, 2025); Hf 4f7/2 at 14.2 eV from the Fermi level in hafnium (as given by the X-Ray Data Booklet), with HSE06 made to match r²SCAN on HfCl4 gas instead; F 1s at 694.31 eV in HF gas (as given by Beach, 1985); O 1s at 539.9 eV in H2O gas (as given by Ozaki et al., 2016). ", "known_errors": "Our lab check was on OH, water and small molecules on oxides, half of them on TiO₂. r²SCAN missed 14 measured shifts between two lines of one element in one sample by 0.30 eV on average, or 11% of their mean size (HSE06 by 0.31 eV and PBEsol by 0.29 eV), and by 1.1 at most, and had the right sign in 14 of the 14 of 0.2 eV or more. It missed 4 distances between lines of unlike elements by 0.34 eV on average, or 0.16% (HSE06 by 0.26 eV and PBEsol by 0.53 eV), and by 0.5 at most. That met our own marks. It had no case like this one, with such a species on this sort of substrate, so these values' errors may be larger. A transition metal's own line in a compound is less sure: r²SCAN missed 6 measured shifts of Ti, Cr, Fe and Co between gases by 0.45 eV on average, or 18% (HSE06 by 0.30 eV). The scale of Al and Hf is set in a metallic crystal, and carries over to other materials less well. On such scales r²SCAN's binding energies of gases were off from measurements by -0.1 to +0.1 eV for Sn, -1.2 to -0.3 eV for Ti, -1.1 to -0.3 eV for Cr, +0.3 to +0.4 eV for Fe and +0.2 to +0.9 eV for Co (at most 0.3%), and no other element was tested. A distance between such a line and another element's has that error too, and shifts between like compounds should be surer. On the molecules by which we chose the PAW files, r²SCAN's shifts differed on average from those of all-electron PySCF, whose whole core relaxes, by 0.15 eV for Al (6%; 6 molecules; 0.09 eV in the final-state part alone), 0.05 eV for C (1%; 10 molecules; 0.03 eV in the final-state part alone), 0.04 eV for Hf (2%; 3 molecules; 0.25 eV in the final-state part alone), 0.03 eV for F (3%; 8 molecules; 0.01 eV in the final-state part alone) and 0.03 eV for O (2%; 8 molecules; 0.05 eV in the final-state part alone). In tests on a few insulators and semiconductors, a line moved by 0.03 eV on average and 0.16 at most with the holes twice as far apart, at the same coverage (21 holes, in PBEsol); by 0.03 eV on average and 0.10 at most with a thicker slab (9 holes, in PBEsol); by 0.01 eV on average and 0.08 at most with a finer k-mesh (15 holes, in PBEsol); by 0.03 eV on average and 0.13 at most with a cutoff of 600 eV and exact projectors (9 holes, in r²SCAN). Between our thin slabs of one compound, the distance of the substrate's own lines from each other varies by up to about 0.4 eV (0.7 in SrTiO₃). No shift of a surface species from a free molecule was checked against measurements, and such a one also has the error of the face's vacuum level. The lines are for this coverage, and include the field of the species in the other cells. In three PBEsol tests outside metals, a quarter of the coverage moved a line by 0.14 to 0.37 eV, or 14 to 27% of the species' change to the vacuum level. A line also depends on its structure: bonds 0.02 Å shorter moved one molecule's Hf 4f by 0.22 eV.", "doubts_on_the_structure": ["It counts as whole, but has 1 Al–C bond stretched by over 18%, and so has gone part of the way to a reaction."], "not_calculated": "The lines of 2 further sorts of atom in or beside the species.", "substrate": {"about": "Its own lines are of a hole on one atom near the clean slab's middle, which is only 5 Å under its outermost atoms, moved by their initial-state shifts to the mean of that element's atoms there.", "binding_energy_eV": {"Hf 4f7/2": {"r²SCAN": 23.8, "HSE06": 23.9, "PBEsol": 23.3}, "O 1s": {"r²SCAN": 537.84, "HSE06": 537.95, "PBEsol": 537.83}}, "standard_deviation_of_those_atoms'_levels_in_r²SCAN_eV": {"Hf": 0.08, "O": 0.21}, "electronic_permittivity_in_the_slab's_middle_in_r²SCAN": 4.4, "change_of_the_vacuum_level_from_the_clean_face's_in_r²SCAN_eV": -0.55}, "lines": [{"line": "Al 2p3/2", "atom": "Al1", "which_is": "Al in AlMe3, bonded to 2 C, and to F of the surface", "atoms_like_it_with_itself": 1, "bond_lengths_ang": {"C": [1.93, 1.93], "surface F": [1.82]}, "height_over_the_clean_face's_outermost_heavy_atom_ang": 1.6, "binding_energy_eV": {"r²SCAN": 80.42, "HSE06": 80.47, "PBEsol": 80.24}, "shifts": [{"from": "free AlMe3's Al bonded to 3 C", "eV": {"r²SCAN": 1.08, "HSE06": 1.16, "PBEsol": 0.92}, "initial-state_part_in_r²SCAN_eV": 2.18, "final-state_part_in_r²SCAN_eV": -1.1}], "in_r²SCAN": {"bader_charge_without_and_with_the_hole_e": [2.31, 2.36], "species'_gain_of_bader_electrons_with_the_hole": 0.19, "correction_for_the_hole's_images_already_included_eV": 2.86}}, {"line": "C 1s", "atom": "C2", "which_is": "C in AlMe3, bonded to 3 H, and to Hf of the surface", "atoms_like_it_with_itself": 1, "bond_lengths_ang": {"H": [1.09, 1.1, 1.1], "surface Hf": [2.31]}, "height_over_the_clean_face's_outermost_heavy_atom_ang": 0.1, "binding_energy_eV": {"r²SCAN": 290.15, "HSE06": 290.25, "PBEsol": 290.11}, "shifts": [{"from": "free AlMe3's C bonded to 3 H and Al", "eV": {"r²SCAN": 0.69, "HSE06": 0.76, "PBEsol": 0.57}, "initial-state_part_in_r²SCAN_eV": 2.3, "final-state_part_in_r²SCAN_eV": -1.61}], "in_r²SCAN": {"bader_charge_without_and_with_the_hole_e": [-0.56, -1.34], "species'_gain_of_bader_electrons_with_the_hole": 0.26, "correction_for_the_hole's_images_already_included_eV": 2.65}}, {"line": "C 1s", "atom": "C3", "which_is": "C in AlMe3, bonded to 3 H and Al", "atoms_like_it_with_itself": 2, "bond_lengths_ang": {"H": [1.09, 1.09, 1.09], "Al": [1.93]}, "height_over_the_clean_face's_outermost_heavy_atom_ang": 2.7, "binding_energy_eV": {"r²SCAN": 289.66, "HSE06": 289.74, "PBEsol": 289.71}, "shifts": [{"from": "free AlMe3's C bonded to 3 H and Al", "eV": {"r²SCAN": 0.2, "HSE06": 0.27, "PBEsol": 0.17}, "initial-state_part_in_r²SCAN_eV": 1.06, "final-state_part_in_r²SCAN_eV": -0.86}], "in_r²SCAN": {"bader_charge_without_and_with_the_hole_e": [-0.77, -1.39], "species'_gain_of_bader_electrons_with_the_hole": 0.12, "correction_for_the_hole's_images_already_included_eV": 3.04}}, {"line": "Hf 4f7/2", "atom": "Hf4", "which_is": "surface Hf bonded to 3 O and 4 F, and to C of the species", "atoms_like_it_with_itself": 1, "bond_lengths_ang": {"O": [1.97, 2.11, 2.24], "F": [2.17, 2.19, 2.19, 2.29], "species C": [2.31]}, "height_over_the_clean_face's_outermost_heavy_atom_ang": -2.2, "doubt": "Its energy was slow to settle, probably as electrons drifted into a level that the hole pulls down. So every functional's value may include some or all of that transfer, and a measured line may be split, or lie higher. ", "binding_energy_eV": {"r²SCAN": 24.35, "HSE06": 24.47, "PBEsol": 23.86}, "shifts": [{"from": "the substrate's own line", "eV": {"r²SCAN": 0.55, "HSE06": 0.57, "PBEsol": 0.56}, "initial-state_part_in_r²SCAN_eV": 0.49, "final-state_part_in_r²SCAN_eV": 0.06}], "in_r²SCAN": {"bader_charge_without_and_with_the_hole_e": [2.64, 2.72], "correction_for_the_hole's_images_already_included_eV": 2.43}}, {"line": "F 1s", "atom": "F5", "which_is": "surface F bonded to Hf, and to Al of the species", "atoms_like_it_with_itself": 1, "bond_lengths_ang": {"Hf": [2.08], "species Al": [1.82]}, "height_over_the_clean_face's_outermost_heavy_atom_ang": 0.1, "binding_energy_eV": {"r²SCAN": 693.12, "HSE06": 693.1, "PBEsol": 692.95}, "in_r²SCAN": {"bader_charge_without_and_with_the_hole_e": [-0.81, -0.04], "correction_for_the_hole's_images_already_included_eV": 2.63}}, {"line": "Hf 4f7/2", "atom": "Hf6", "which_is": "surface Hf bonded to 7 O and F", "atoms_like_it_with_itself": 1, "bond_lengths_ang": {"O": "2.05 to 2.21", "F": [2.51]}, "height_over_the_clean_face's_outermost_heavy_atom_ang": -5.5, "binding_energy_eV": {"r²SCAN": 23.84, "HSE06": 23.94, "PBEsol": 23.32}, "shifts": [{"from": "the substrate's own line", "eV": {"r²SCAN": 0.04, "HSE06": 0.05, "PBEsol": 0.02}, "initial-state_part_in_r²SCAN_eV": 0.07, "final-state_part_in_r²SCAN_eV": -0.03}], "in_r²SCAN": {"bader_charge_without_and_with_the_hole_e": [2.67, 2.82], "correction_for_the_hole's_images_already_included_eV": 2.2}}, {"line": "F 1s", "atom": "F7", "which_is": "surface F bonded to 3 Hf", "atoms_like_it_with_itself": 2, "bond_lengths_ang": {"Hf": [2.15, 2.19, 2.51]}, "height_over_the_clean_face's_outermost_heavy_atom_ang": -3.6, "binding_energy_eV": {"r²SCAN": 692.8, "HSE06": 692.81, "PBEsol": 692.59}, "in_r²SCAN": {"bader_charge_without_and_with_the_hole_e": [-0.78, -0.06], "range_of_the_like_atoms'_initial-state_shifts_from_this_one_eV": [0.0, 0.22], "correction_for_the_hole's_images_already_included_eV": 2.28}}], "agreement_of_the_functionals": {"shifts_whose_sign_they_agree_on": 4, "shifts_whose_sign_they_disagree_on": 0, "other_shifts_within_0.1_eV_of_zero_in_one_or_more": 1, "their_mean_span": "0.12 eV, or 22% of the shifts' mean size"}, "clean_face's_top_atoms'_binding_energies_in_r²SCAN_eV": ["F bonded to Hf, 0.0 Å deep: 690.96", "Hf bonded to 5 F and 3 O, 1.8 Å deep: 24.59", "F bonded to 2 Hf, 0.9 Å deep: 692.22", "F bonded to 3 Hf, 1.4 Å deep: 693.89", "Hf bonded to 5 F and 4 O, 2.1 Å deep: 25.17", "Hf bonded to 3 O and 4 F, 2.2 Å deep: 24.73", "Hf bonded to 3 F and 4 O, 2.7 Å deep: 24.60"], "structure": {"about": "In Å, with z along the outward normal. The atoms with lines are numbered, and the rest of the species and the slab's nearest atoms follow.", "cell_ang": [[11.87, 0.0, 0.0], [-4.945, 11.033, 0.0], [0.0, 0.0, 25.0]], "atoms": ["Al1 0.00 0.00 0.00", "C2 0.37 1.84 -1.49", "C3 1.57 -0.12 1.11", "Hf4 0.36 2.08 -3.79", "F5 0.22 -1.11 -1.43", "Hf6 1.75 4.57 -7.04", "F7 1.85 2.92 -5.15", "C -1.88 0.01 0.47", "H -2.54 0.19 -0.38", "H -2.09 0.78 1.21", "H -2.17 -0.95 0.90", "H 1.54 -1.01 1.75", "H 1.68 0.74 1.77", "H 2.49 -0.19 0.51", "H 1.11 1.04 -1.38", "H 0.72 2.71 -0.93", "H -0.67 1.63 -1.22", "O -0.13 3.97 -3.50", "O -0.18 3.96 -6.75", "Hf 0.03 -1.63 -3.43", "O 1.91 5.29 -5.08", "O 0.12 1.26 -5.71", "O 0.63 6.36 -7.20", "Hf 3.45 4.08 -4.31", "O 1.37 4.33 -9.17", "F -0.85 0.38 -3.22", "F 2.43 2.26 -3.10", "O 2.27 2.51 -7.59", "O 3.05 6.15 -7.89", "O 3.82 4.14 -6.39", "O -1.75 2.30 -4.49", "F 1.45 0.06 -3.76", "F 1.72 -2.67 -2.64", "F -2.09 -1.59 -2.51", "F -2.38 3.41 -2.17", "F -3.75 0.85 -2.68", "F 3.33 -0.43 -2.08", "O 3.03 0.51 -5.98", "O 4.55 2.31 -4.70", "Hf 4.30 2.07 -6.85", "F 2.47 4.75 -2.69"]}, "run_times": ["the ground state of a slab in VASP, in PBEsol and then r²SCAN and then HSE06, with its answer to a field (145 atoms): 4,594 s on 16 vCPUs (AMD EPYC).", "a core hole of a slab in VASP, in PBEsol and then r²SCAN and then HSE06, 7 runs (145 atoms): 2,090 to 4,401 s each on 16 vCPUs (AMD EPYC, Intel Xeon)."]}